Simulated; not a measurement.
{"formula": "C14H17NO5", "space_group": "P2_1", "property": "Bader charges", "method": {"name": "r²SCAN+rVV10, with Bader's analysis of the density", "program": "our DFT code", "known_error": "In our tests on over 100 crystals, our DFT code's and VASP's mean charges of an element differed by 0.01 e in the median, and by about 0.3 e at most, in perchlorates, where our DFT code's match a calculation with all the electrons."}, "notes": ["Sites are numbered by element in the order of the structure's list, and are given only where an element's atoms differ by 0.05 e or more.", "A Bader charge is not an oxidation state: in a salt it's usually smaller, and in an alloy it also counts how the atoms share the space.", "Our own script averages the atoms' charges, and gives any maximum of the density on a bond between two like atoms of a non-metal or metalloid to those atoms.", "The remaining notes are on the crystal's structure and ground state.", "In a crystal of molecules, the gap in r²SCAN+rVV10 was typically 35 to 45% narrower than by G₀W₀ in our tests."], "values": {"mean_charges_e": {"C": 0.22, "H": 0.06, "O": -0.91, "N": 0.43}, "charges_of_unlike_sites_e": {"C1": 0.24, "C2": -0.06, "C3": -0.04, "C4": 0.05, "C5": -0.05, "C6": -0.04, "C7": -0.05, "C8": -0.03, "C9": -0.01, "C10": 0.01, "C11": 1.05, "C12": -0.07, "C13": 1.66, "C14": 0.38, "H1": 0.09, "H2": 0.11, "H3": 0.04, "H4": 0.07, "H5": 0.07, "H6": 0.07, "H7": 0.02, "H8": 0.03, "H9": 0.04, "H10": 0.08, "H11": 0.05, "H12": 0.07, "H13": 0.07, "H14": 0.07, "H15": 0.1, "H16": 0.04, "H17": 0.06, "O1": -0.52, "O2": -0.47, "O3": -1.19, "O4": -1.16, "O5": -1.22}, "mean_basin_volumes_Å3": {"C": 9.0, "H": 6.2, "O": 16.5, "N": 6.7}}, "structure": {"cell": {"a": 10.063, "b": 5.865, "c": 11.207, "beta": 97.32}, "sites": [["C", "2a", 0.0247, 0, 0.138], ["C", "2a", 0.1163, 0.8673, 0.3943], ["C", "2a", 0.1214, 0.8543, 0.5188], ["C", "2a", 0.1578, 0.0833, 0.2049], ["C", "2a", 0.1632, 0.0604, 0.34], ["C", "2a", 0.1737, 0.0342, 0.5908], ["C", "2a", 0.2151, 0.2401, 0.4137], ["C", "2a", 0.2212, 0.2272, 0.5379], ["C", "2a", 0.2591, 0.7072, 0.1393], ["C", "2a", 0.2758, 0.9647, 0.1515], ["C", "2a", 0.2938, 0.0772, 0.0294], ["C", "2a", 0.3924, 0.9676, 0.9573], ["C", "2a", 0.4047, 0.0131, 0.2363], ["C", "2a", 0.4604, 0.8036, 0.668], ["H", "2a", -0.0033, 0.8281, 0.1608], ["H", "2a", 0.0234, 0.0165, 0.0409], ["H", "2a", 0.0725, 0.7261, 0.3405], ["H", "2a", 0.0833, 0.7032, 0.5585], ["H", "2a", 0.1657, 0.2637, 0.1833], ["H", "2a", 0.1771, 0.0245, 0.6878], ["H", "2a", 0.1739, 0.662, 0.0736], ["H", "2a", 0.2442, 0.6346, 0.2261], ["H", "2a", 0.2512, 0.3921, 0.3732], ["H", "2a", 0.2624, 0.3677, 0.5935], ["H", "2a", 0.3479, 0.6266, 0.1124], ["H", "2a", 0.3516, 0.8058, 0.9204], ["H", "2a", 0.3678, 0.7339, 0.6932], ["H", "2a", 0.4094, 0.0788, 0.883], ["H", "2a", 0.4602, 0.9886, 0.6701], ["H", "2a", 0.4869, 0.929, 0.0133], ["H", "2a", 0.4765, 0.741, 0.5792], ["O", "2a", 0.0805, 0.8532, 0.8583], ["O", "2a", 0.1725, 0.5684, 0.7777], ["O", "2a", 0.232, 0.247, -0.0051], ["O", "2a", 0.4281, 0.2364, 0.2444], ["O", "2a", 0.4751, 0.8693, 0.2893], ["N", "2a", 0.0852, 0.651, 0.83]], "relaxed_in": "r²SCAN+rVV10", "starting_structure": "a measured one from the Crystallography Open Database"}, "ground_state": {"method": "r²SCAN+rVV10", "program": "our DFT code", "energy_above_hull_meV_per_atom": 269, "magnetic_order": "none"}, "notes_on_the_results": {"notes": ["The basins leave out 2% of the cell, where the density is under 0.001 electrons per bohr³.", "The remaining notes are on the crystal's structure and ground state.", "Its volume ends 5% smaller than in the measured structure from which it began. The calculation leaves out thermal and zero-point expansion."]}, "run_times": {"this_property": ["Our DFT code, r²SCAN+rVV10 single point with Bader charges (74 atoms, 72 k-points): 78 s on 16 vCPUs (Intel Xeon)."]}}